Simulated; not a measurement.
{"formula": "ZnFeVO4", "space_group": "C2/m", "property": "band gap and magnetic moments under pressure", "method": {"name": "r²SCAN+U (U = 2.5 eV on Fe and 1 eV on V), from cells of slightly less and more volume with the shape and atoms relaxed, at 0 K", "program": "dft", "known_error": "In our tests of r²SCAN on nine mostly stiff crystals without moments, the gap's dE/d ln V was on average 1.0 eV from the measured one and its dE/dP 7 meV per GPa, though a soft crystal's error per GPa can be many times that, and those tests say nothing of a magnet's slopes."}, "notes": ["The remaining notes are on the crystal's structure and ground state.", "In our tests on oxides, the gap in r²SCAN with a U missed measured ones by 0.5 eV on average, and was about as often too wide as too narrow.", "r²SCAN+U can choose the wrong magnetic order, or give one to a crystal that really has none.", "With a U, an order of the d orbitals can distort a crystal far more than it really does."], "values": {"gap_slope_with_pressure_meV_per_GPa": -11.9, "gap_slope_with_log_volume_eV": 2.21, "least_direct_gap_slope_with_log_volume_eV": 2.22, "log_moment_slope_with_log_volume": 0.17, "hydrostatic_bulk_modulus_GPa": 186}, "structure": {"cell": {"a": 10.316, "b": 5.957, "c": 5.931, "beta": 124.89}, "sites": [["Zn", "4i", 0.3743, 0, 0.6227], ["Fe", "4e", 0.25, 0.25, 0], ["V", "2a", 0, 0, 0], ["V", "2c", 0, 0, 0.5], ["O", "4i", 0.2354, 0, 0.7512], ["O", "4i", 0.2422, 0, 0.2208], ["O", "8j", 0.0087, 0.2289, 0.7627]], "relaxed_in": "r²SCAN+U (U = 2.5 eV on Fe and 1 eV on V)", "starting_structure": "a calculated one from the Alexandria database"}, "ground_state": {"method": "r²SCAN+U", "program": "dft", "energy_above_hull_meV_per_atom": 0, "band_gap_eV": 0.65, "magnetic_order": "ferrimagnetic"}, "notes_on_the_results": {"notes": ["With 2% less and more volume (steps of 0.02 in ln V), and the shape and atoms relaxed, in the same magnetic order, the pressure changes by +3.88 and −3.56 GPa, which is a bulk modulus of 186 GPa. Each 1% of volume changes a by 0.35%, b by 0.32% and c by 0.35%, and the angles too.", "The r²SCAN+U gap changes by −45 meV when squeezed and by +44 meV when stretched, so dE/d ln V is 2.21 eV and dE/dP is −11.9 meV per GPa.", "The least direct gap changes by −45 meV when squeezed and by +44 meV when stretched, so its dE/d ln V is 2.22 eV and its dE/dP is −11.9 meV per GPa.", "The integral of the spin density's size, which is 0.97 μB per atom, changes by −0.36% when squeezed and by +0.34% when stretched, so d ln m/d ln V is 0.17. The net moment doesn't change.", "The remaining notes are on the crystal's structure and ground state.", "The crystal's structure is within 0.1 Å of space group Imma.", "The crystal's relaxation began in space group Imma with 14 atoms in the primitive cell, and didn't keep that symmetry."]}, "run_times": {"this_property": ["r²SCAN+U relaxation in a fixed cell, 7 runs (14 atoms, 294 k-points, spin-polarised): from 21 s (1 step) to 77 s (5 steps) on 16 vCPUs (AMD EPYC), summing to 5.3 min.", "r²SCAN+U single point with band energies, 3 runs (14 atoms, 294 k-points, bands at 76 k-points, spin-polarised): 26 to 31 s each on 16 vCPUs (AMD EPYC), summing to 84 s.", "Together these used 1.8 vCPU-hours."]}}